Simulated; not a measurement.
{"formula": "NpTaO5", "space_group": "C2/c", "property": "relaxed structure and formation energy", "method": {"name": "r²SCAN+U (U = 1 eV on Np)", "program": "dft", "known_error": "On 18 oxides and halides of Np and Pu in our tests, each left out of the fit of its elements' energies, it missed measured formation enthalpies by 0.04 eV per atom on average, but, partly against estimated enthalpies, it put some halides 0.05 to 0.27 too low."}, "notes": ["A learned potential took the relaxation's first steps, and DFT finished it. No distortion of lower symmetry was looked for, except any that an order of spins or orbitals brings, so the crystal may be unstable against one.", "The values with spin–orbit coupling rest on a further run, with no atom moved and the spins started along c. All the others leave it out.", "The hull is built from a list of measured and predicted phases of these elements, in the same method. Most of those were relaxed by a learned potential and then loosely by DFT, which in a few left the potential's cell as it was.", "The energies of the metals with a U, and of O₂, F₂ and Cl₂, each have a shift that is fitted to measured formation enthalpies.", "A label such as O1 counts that element's sites, in the structure's order.", "The formation energy is relative to Np's fitted energy, bcc Ta and O₂'s fitted energy.", "Our list of phases has no other structure of this formula, so none was compared.", "The moments on neptunium are the spins alone, without the orbital moment, which opposes the spin and is usually as large or larger. The real moments on neptunium, and their order, may be quite different, or they may vanish.", "Neptunium has no stable isotope, so this crystal is radioactive.", "Its gap is called direct or indirect in the zone of the magnetic cell, which is twice as large as the crystal's primitive cell and folds its bands.", "The formation energy isn't corrected for spin–orbit coupling.", "In our tests on NpO₂ and PuO₂, the gap in r²SCAN+U was 0.9 to 1.4 eV too narrow (against the measured gaps in McCleskey et al., J. Appl. Phys. 113, 013515, 2013).", "With spin–orbit coupling a gap in r²SCAN+U is usually too narrow, so it needn't be nearer the real one than the gap without.", "r²SCAN+U can choose the wrong magnetic order, or give one to a crystal that really has none."], "caution": "Some of these results are doubtful; see the notes after them.", "values": {"formation_energy_eV_per_atom": -3.221, "energy_above_hull_meV_per_atom": 20, "band_gap_eV": 2.01, "gap_is_direct": false, "least_direct_gap_eV": 2.07, "density_g_per_cm3": 8.47, "volume_Å3_per_atom": 13.94, "magnetic_order": "antiferromagnetic", "kind_of_order_is_decided_in_this_method": true, "net_moment_μB_per_formula_unit": 0.0, "band_gap_with_spin_orbit_eV": 1.89, "dimensions_of_bonding": 3, "is_polar": false, "nearest_neighbours_Å": {"Ta–O": 1.94, "Np–O": 1.95}, "neighbours": {"Np": "7 O (2 at 1.95 and 5 at 2.25 to 2.51 Å, the nearest two 176° apart) [distorted NpO₇ pentagonal bipyramid]", "Ta": "6 O (2 at 1.94, 2 at 1.96 and 2 at 2.02 Å) [TaO₆ octahedron, angles 85 to 95°]", "O1": "2 Ta at 1.96 Å (152° apart) and 1 Np at 2.51 Å", "O2": "1 Ta at 1.94 Å and 2 Np at 2.25 and 2.44 Å", "O3": "1 Np at 1.95 Å and 1 Ta at 2.02 Å"}, "shortest_distances_of_other_pairs_Å": {"Np–Ta": 3.54, "Ta–Ta": 3.81, "Np–Np": 3.84}, "lowest_mixture_of_other_formulas": [{"formula": "NpTa3O10", "space_group": "Fddd", "share_of_atoms": 0.667, "formation_energy_eV_per_atom": -3.246, "structure_is_by_analogy": true}, {"formula": "Np2O5", "space_group": "C2/c", "share_of_atoms": 0.333, "formation_energy_eV_per_atom": -3.232, "structure_is_from": "the Materials Project"}], "energy_above_that_mixture_meV_per_atom": 20}, "structure": {"cell": {"a": 8.785, "b": 6.477, "c": 7.615, "beta": 115.73}, "sites": [["Np", "4e", 0, 0.4607, 0.25], ["Ta", "4a", 0, 0, 0], ["O", "4e", 0, 0.0734, 0.25], ["O", "8f", 0.0122, 0.2965, 0.9679], ["O", "8f", 0.2461, 0.4715, 0.3687]], "relaxed_in": "r²SCAN+U (U = 1 eV on Np)", "before_relaxation": {"source": "a calculated one from the Alexandria database", "space_group": "C2/c", "cell": {"a": 8.844, "b": 6.518, "c": 7.631, "beta": 115.52}, "sites": [["Np", "4e", 0, 0.4636, 0.25], ["Ta", "4a", 0, 0, 0], ["O", "4e", 0, 0.0747, 0.25], ["O", "8f", 0.0106, 0.2987, 0.9657], ["O", "8f", 0.2466, 0.4742, 0.3698]]}}, "notes_on_the_results": {"notes": ["Through its 7 O, Np shares edges with 2 Np and 2 Ta, and corners with 4 Ta. Through its 6 O, Ta shares edges with 2 Np, and corners with 4 Np and 2 Ta (Ta–O–Ta 152°).", "An order of the f orbitals shifts atoms by up to 0.03 Å, which is averaged out in the structure that is given.", "Occupations of the f shells' natural orbitals, out of 1 for each spin, with U = 1 eV on Np: Np, majority 0.99 × 2, 0.40, 0.20 × 2, 0.09, 0.06 and minority 0.27, 0.15, 0.14, 0.09, 0.05, 0.03, 0.01. These 5f orbitals are found without spin–orbit coupling, which would mix them, so the real states are combinations of them.", "The electrons with a U may settle in several states, and this is the lowest that a search found in this cell. The orbitals with a U have less symmetry than the starting structure, and the atoms were free to follow."]}, "run_times": {"relaxation_and_ground_state": ["The learned potential PET-OMat, first guess at the structure, which DFT may not use (14 atoms): 7 s on 4 vCPUs (AMD EPYC).", "r²SCAN+U single point, 3 runs (14 atoms): from 37 s (60 k-points, light settings) to 61 s (63 k-points, spin-polarised) on 4 vCPUs (Intel Xeon), summing to 2.3 min.", "r²SCAN+U single point, 28 runs (spin-polarised): from 7 s (28 atoms, 18 k-points, light settings) to 2.6 min (28 atoms, 120 k-points) on 16 vCPUs, summing to 12 min.", "r²SCAN+U search for the lowest filling of the orbitals, 3 runs (spin-polarised, light settings): from 64 s (28 atoms, 8 k-points) to 5.1 min (14 atoms, 16 k-points) on 4 vCPUs (Intel Xeon), summing to 7.7 min.", "r²SCAN+U relaxation, 5 runs (14 atoms, spin-polarised): from 1.7 min (63 k-points, 9 steps) to 4.1 min (60 k-points, 10 steps) on 16 vCPUs, summing to 15 min.", "r²SCAN+U single point with band energies, 4 runs (28 atoms, spin-polarised): from 31 s (18 k-points, bands at 14 k-points) to 2.6 min (120 k-points, bands at 111 k-points) on 16 vCPUs (Intel Xeon), summing to 7.2 min.", "r²SCAN+U+SOC single point with band energies, 2 runs (28 atoms, 18 k-points): 7.4 min (bands at 14 k-points) and 1.7 h (with a search for the band edges over many further k-points) on 16 vCPUs (Intel Xeon).", "Together these used 39 vCPU-hours."]}}